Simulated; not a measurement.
{"material": "amorphous Si₅₇Al₄₃ oxynitride with 40% N", "family": "silicate glasses and oxynitrides", "design": {"base": "Al", "second": "Si", "second_percent": 57, "third": null, "third_percent": 0, "fourth": null, "fourth_percent": 0, "nitrogen": 40}, "nominal_atomic_percent": {"Al": 17.29, "N": 23.92, "O": 35.88, "Si": 22.91}, "method": "One cell of this glass, which learned potentials quenched from the melt and DFT then relaxed. One cell's values scatter about the glass's. Springs kept the hot anions from pairing. So fast a quench leaves more disorder than a real glass has, and the composition may really crystallise or unmix. VASP then calculated the cells in r²SCAN+rVV10 at one k-point, without spin. A cell counts as relaxed if no force is over 0.15 eV/Å. A learned potential proposes how the ions follow a strain or a field, and directions in which it slides are pinned. That can leave one cell's modulus a fifth too high. The moduli are Voigt's averages, an upper bound. Neighbours are counted within 1.32 times the cation's usual distance to its three nearest anions, and their means are over the cations. The mean bond length averages each kind of bond's median. The formation energy is from the elements' crystals and molecules, whose runs had their own cutoff and k-meshes, with no correction. The electrons' responses are plain r²SCAN's. The spectrum is of independent electrons on a finer mesh, with the empty bands raised by HSE06's shift. Tauc's line is fitted where α is 30,000 to 200,000 per cm, and no gap is given where it ends well below the cells' lowest transitions. The index is at 633 nm, from ε∞ in a finite field, with that spectrum's dispersion.", "check_against_measurements": {"summary": "Against measurements on dense films and bulk glasses of oxides and oxynitrides, this method's mean error, and its root-mean-square error in a change, were: density 1% low and 5% (45 cases); Young's modulus 18% low and 21% (29 cases); index 1% high and 3% (34 cases); dielectric constant κ 3% low and 37% (76 cases); Tauc gap 13% low and 23% (31 cases, and 1 with no value). Over amorphous materials of all sorts, they were 1% high and 2% for 50 bond lengths, and 1% high and 13% for 53 coordination numbers. No formation energy or thermal conductivity was compared.", "properties": {"density": {"bar": "met", "least_change_taken_as_resolved": "12%"}, "Young's modulus": {"bar": "missed, with an error in a change of 21% (23% among films), against a bar of 11% and 64% for predicting no change", "least_change_taken_as_resolved": "26%"}, "refractive index": {"bar": "missed, with an error in a change of 4.1% among films, against a bar of 3.5% and 19% for predicting no change", "least_change_taken_as_resolved": "7%"}, "dielectric constant κ": {"bar": "missed, with an error in a change of 37% (45% among films), against a bar of 15% and 90% for predicting no change", "least_change_taken_as_resolved": "45%"}, "Tauc gap": {"bar": "missed, with an error in a change of 23%, against a bar of 9% and 39% for predicting no change", "least_change_taken_as_resolved": "26%"}, "mean bond length": {"bar": "missed, with an error in a change of 2.7% among films, against a bar of 2% and 22% for predicting no change", "least_change_taken_as_resolved": "4%"}, "mean coordination number": {"bar": "missed, with an error in a change of 13% (15% among films), against a bar of 10% and 69% for predicting no change", "least_change_taken_as_resolved": "17%"}}}, "atoms_in_the_cell": {"Al": 17, "N": 23, "O": 35, "Si": 22}, "density_g_per_cm3": 2.941, "youngs_modulus_gpa": 170.7, "mean_coordination": 4.205, "mean_bond_length_angstrom": 1.755, "formation_energy_ev_per_atom": -2.23, "bulk_modulus_gpa": 124.184, "shear_modulus_gpa": 67.157, "failures": [], "structure_from_the_learned_potential": {"cubic_cell_side_angstrom": 10.349, "positions_angstrom": {"Al": [[9.793, 2.69, 2.38], [6.382, 0.226, 9.968], [6.402, 0.361, 2.801], [0.519, 0.85, 5.07], [3.645, 7.32, 5.53], [2.455, 2.89, 8.363], [9.218, 6.468, 6.898], [2.168, 6.227, 8.161], [6.687, 7.372, 3.912], [1.512, 4.765, 2.541], [5.469, 3.251, 3.461], [6.509, 2.452, 5.667], [7.063, 7.876, 0.992], [0.296, 4.175, 10.16], [8.421, 9.168, 5.754], [5.79, 9.352, 6.329], [4.103, 4.355, 6.605]], "N": [[6.85, 3.499, 9.684], [6.959, 6.269, 0.099], [6.005, 7.794, 7.435], [4.48, 3.44, 5.078], [9.67, 2.877, 9.174], [2.554, 1.201, 4.589], [0.53, 6.349, 2.663], [1.648, 3.917, 4.18], [5.663, 4.945, 7.408], [2.776, 6.908, 9.759], [4.029, 9.078, 5.737], [6.108, 1.128, 1.144], [5.905, 8.14, 2.43], [2.772, 8.094, 2.148], [1.943, 4.552, 9.191], [4.663, 4.784, 10.1], [8.686, 7.38, 8.499], [6.316, 3.9, 1.906], [1.249, 9.745, 6.017], [9.542, 7.821, 5.671], [4.359, 2.862, 8.145], [9.52, 5.504, 0.444], [8.069, 6.158, 3.32]], "O": [[9.636, 4.971, 5.672], [6.926, 8.899, 9.865], [1.835, 9.421, 10.109], [5.306, 6.621, 5.093], [5.65, 0.963, 6.393], [2.049, 1.713, 9.56], [0.919, 7.012, 7.234], [5.161, 0.255, 8.769], [10.347, 0.695, 0.459], [9.351, 3.753, 3.721], [8.579, 5.005, 8.253], [3.143, 0.87, 7.187], [6.874, 8.901, 4.899], [4.445, 10.235, 2.981], [0.333, 9.035, 3.086], [0.679, 3.532, 1.472], [2.415, 3.407, 6.594], [10.338, 1.218, 3.156], [2.881, 5.127, 1.588], [8.526, 2.341, 1.183], [3.973, 2.522, 2.728], [2.296, 0.746, 1.726], [6.397, 1.692, 3.971], [6.98, 3.948, 4.713], [7.643, 9.639, 7.272], [8.751, 7.844, 1.445], [4.316, 9.004, 0.519], [7.578, 2.746, 7.093], [7.942, 0.886, 9.445], [8.068, 10.132, 2.524], [9.219, 0.063, 4.832], [0.087, 2.37, 5.79], [1.918, 7.504, 4.727], [7.602, 6.106, 5.915], [3.273, 6.025, 6.733]], "Si": [[8.211, 3.386, 8.415], [3.082, 5.324, 0.02], [0.777, 8.117, 5.973], [2.832, 2.948, 4.984], [9.196, 1.561, 10.103], [8.203, 5.019, 4.576], [0.155, 3.739, 4.971], [3.285, 1.118, 2.934], [7.349, 8.371, 8.326], [2.832, 8.287, 0.334], [5.406, 4.014, 8.784], [6.141, 4.922, 0.58], [1.364, 7.739, 3.086], [8.46, 6.103, 9.605], [6.844, 2.595, 0.943], [6.12, 6.341, 6.621], [2.856, 10.26, 5.885], [4.377, 8.768, 2.146], [9.489, 10.137, 3.198], [4.647, 1.262, 7.678], [9.289, 6.418, 1.991], [1.622, 0.599, 0.251]]}}, "structure_relaxed_by_dft": {"cubic_cell_side_angstrom": 10.342, "positions_angstrom": {"Al": [[9.789, 2.689, 2.377], [6.379, 0.226, 9.958], [6.393, 0.386, 2.799], [0.51, 0.853, 5.072], [3.635, 7.317, 5.538], [2.454, 2.875, 8.351], [9.211, 6.459, 6.897], [2.153, 6.217, 8.16], [6.676, 7.363, 3.918], [1.513, 4.757, 2.533], [5.472, 3.259, 3.465], [6.516, 2.453, 5.664], [7.061, 7.864, 0.991], [0.302, 4.17, 10.146], [8.405, 9.167, 5.755], [5.782, 9.358, 6.333], [4.092, 4.351, 6.605]], "N": [[6.855, 3.5, 9.671], [6.966, 6.266, 0.089], [5.992, 7.794, 7.437], [4.477, 3.443, 5.073], [9.673, 2.868, 9.162], [2.558, 1.191, 4.578], [0.527, 6.335, 2.671], [1.649, 3.911, 4.169], [5.659, 4.939, 7.393], [2.771, 6.899, 9.754], [4.02, 9.071, 5.755], [6.092, 1.131, 1.139], [5.885, 8.071, 2.415], [2.764, 8.085, 2.148], [1.951, 4.542, 9.179], [4.671, 4.784, 10.091], [8.678, 7.389, 8.491], [6.316, 3.903, 1.907], [1.24, 9.74, 6.014], [9.523, 7.812, 5.655], [4.359, 2.866, 8.138], [9.525, 5.506, 0.44], [8.066, 6.163, 3.32]], "O": [[9.625, 4.97, 5.672], [6.912, 8.893, 9.869], [1.824, 9.409, 10.093], [5.289, 6.625, 5.095], [5.64, 0.973, 6.379], [2.06, 1.71, 9.561], [0.901, 7.0, 7.23], [5.166, 0.256, 8.753], [0.0, 0.698, 0.473], [9.346, 3.758, 3.711], [8.607, 5.012, 8.248], [3.131, 0.875, 7.186], [6.858, 8.894, 4.897], [4.468, 10.218, 2.975], [0.33, 9.025, 3.085], [0.68, 3.528, 1.468], [2.413, 3.395, 6.587], [10.328, 1.217, 3.158], [2.89, 5.126, 1.591], [8.522, 2.346, 1.179], [3.982, 2.515, 2.728], [2.306, 0.732, 1.727], [6.401, 1.699, 3.971], [6.977, 3.948, 4.713], [7.616, 9.637, 7.265], [8.751, 7.84, 1.434], [4.307, 9.001, 0.517], [7.585, 2.744, 7.085], [7.939, 0.881, 9.437], [8.045, 10.112, 2.537], [9.208, 0.065, 4.835], [0.083, 2.376, 5.784], [1.917, 7.499, 4.731], [7.593, 6.106, 5.913], [3.265, 6.017, 6.734]], "Si": [[8.222, 3.39, 8.405], [3.089, 5.317, 0.019], [0.759, 8.115, 5.971], [2.836, 2.944, 4.971], [9.196, 1.555, 10.092], [8.195, 5.024, 4.574], [0.158, 3.745, 4.966], [3.294, 1.108, 2.935], [7.334, 8.369, 8.329], [2.823, 8.279, 0.332], [5.411, 4.018, 8.771], [6.148, 4.923, 0.579], [1.358, 7.727, 3.089], [8.471, 6.116, 9.6], [6.834, 2.597, 0.942], [6.11, 6.343, 6.62], [2.845, 10.25, 5.886], [4.377, 8.741, 2.145], [9.476, 10.126, 3.199], [4.64, 1.267, 7.669], [9.283, 6.412, 1.992], [1.625, 0.594, 0.255]]}}, "run_times": ["melt and quench on the learned potential PET-MAD-S 1.6 (with VASP's single points, to correct its pressure), 6 runs (97 to 102 atoms): 4,135 to 6,468 s each on 4 vCPUs (AMD EPYC).", "r²SCAN+rVV10 relaxation in VASP, 6 runs (97 to 102 atoms): 165 to 300 s each on 16 vCPUs (AMD EPYC, Intel Xeon).", "r²SCAN response to a field in VASP, 4 runs (97 to 102 atoms): 830 to 1,346 s each on 16 vCPUs (AMD EPYC).", "r²SCAN response to a field in VASP (again, by damped steps, as the Born charges had missed their sum rule) (97 atoms): 821 s on 16 vCPUs (Intel Xeon).", "r²SCAN+rVV10 force constants in VASP, 4 runs (97 to 102 atoms): 336 to 690 s each on 16 vCPUs (AMD EPYC, Intel Xeon).", "r²SCAN+rVV10 elastic constants in VASP, 6 runs (97 to 102 atoms): 438 to 1,083 s each on 16 vCPUs (AMD EPYC, Intel Xeon).", "HSE06 levels in VASP, 4 runs (97 to 102 atoms): 86 to 300 s each on 16 vCPUs (AMD EPYC, Intel Xeon).", "r²SCAN optical spectrum in VASP, 4 runs (97 to 102 atoms): 388 to 552 s each on 16 vCPUs (AMD EPYC, Intel Xeon)."]}